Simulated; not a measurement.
{"formula": "InGa2N3", "space_group": "Cmc2_1", "property": "doping limits", "method": {"name": "r²SCAN supercells of the charged native defects, at one k-point, corrected for their size, and set against HSE06's band edges", "program": "VASP 6.6.1, with our DFT code for the band edges and the permittivity, and pydefect 0.10.1 for the correction", "known_error": "Where two crystals' limits differed by 0.75 eV or more, the one with the lower value had reached the higher measured carrier density in 26 of 26 p-type pairs, mostly against three oxides, and 36 of 47 n-type ones, and in wide gaps the limits can be too hopeful by 0.7 eV or more."}, "notes": ["The limits are from vacancies of In, Ga and N; interstitial In, Ga and N; the antisites N on Ga, N on In, Ga on N, In on N, Ga on In and In on Ga. Net charges are in brackets, with any spin. With its electrons paired, each is taken at its usual charges, or, if it has none, at growing charges of both signs, up to one that is too great for it, and beyond 4 only as far as its ions' full charges lead. Unpaired electrons are tried where one of those states has a level for them. A listed state needn't be the defect's stable one anywhere in the gap, and at a high charge may include carriers that the host traps beside it. The supercell has 72 atoms, and its images lie 9.9 Å apart. There, at one mean-value k-point, away from Γ, VASP relaxed 133 defect structures with PBEsol, and then, with r²SCAN, each defect's best at each charge that it held. A relaxation stops, often at its first step in the second functional, once it is predicted to gain under 4 meV more in the first or 8 meV in the second, and that gain is counted. One that runs out of steps may have up to 50 meV left. The size correction (after Kumagai and Oba) uses a static permittivity of 10.6 to 12.0 by axis.", "A limit is the Fermi level at which the first of these native defects costs nothing, and says nothing of whether a dopant dissolves or is shallow.", "The remaining notes are on the crystal's structure and ground state.", "The gap in r²SCAN is typically 20 to 30% too narrow, by our tests."], "caution": "Some of these results are doubtful; see the notes after them.", "structure": {"cell": {"a": 9.919, "b": 5.72, "c": 5.335}, "sites": [["In", "4a", 0, 0.1751, 0], ["Ga", "8b", 0.1705, 0.3366, 0.4968], ["N", "4a", 0, 0.1926, 0.5935], ["N", "8b", 0.1804, 0.3467, 0.1304]], "relaxed_in": "r²SCAN", "starting_structure": "a calculated one from the Materials Project"}, "values": {"host_band_gap_eV": 2.16, "p_type_limit_above_valence_band_eV": 0.07, "n_type_limit_below_conduction_band_eV": -1.45, "growth_for_these_limits": "the one that needs the least gas"}, "ground_state": {"method": "r²SCAN", "program": "our DFT code", "energy_above_hull_meV_per_atom": 12, "magnetic_order": "none"}, "notes_on_the_results": {"notes": ["Aligned by the mean electrostatic potential, HSE06's valence-band top lies 0.53 eV below r²SCAN's, and its conduction-band bottom 0.23 eV above r²SCAN's, whose gap is 1.40 eV with the supercell's settings. The chemical potentials are bounded by the crystal's competing phases, calculated in our DFT code with r²SCAN at 0 K, and by N₂ at 1000 K and 1 bar, with free energies from CODATA and the NIST-JANAF tables. Any lower form of its own formula is ignored. These energies put the crystal 12 meV per atom above its competing phases of other formulas, which is within the functional's error, so it is taken as level with them, which narrows the chemical potentials' range or fixes them.", "p-type limit: 0.07 eV, counted from the valence-band top into the gap. With the Fermi level there, the N vacancy (3+) costs nothing. By HSE06's edges that is too near the edge to tell whether p-type doping is hindered. This is with chemical potentials, counted from the elements at 0 K, of 0.00 eV for In, −1.11 eV for Ga and −0.20 eV for N, in equilibrium with elemental In, solid GaN from the Materials Project and solid InN from the Materials Project. By these energies the crystal can't form from N₂ at 1000 K and 1 bar (−1.03 eV for N), so the growth that needs the least of that gas is taken, whether or not it is the best. For p-type doping it is usually the worst.", "In that growth, with the Fermi level at the valence-band top, the formation energies, in the order in which the donors would pin it, are −0.20 eV for the N vacancy (3+), 0.03 eV for the N vacancy (2+, spin 1/2), 0.31 eV for the N vacancy (+), 1.39 eV for In on N (4+), 1.59 eV for interstitial Ga (3+), 2.33 eV for Ga on N (4+), 1.99 eV for interstitial N (3+), 2.15 eV for interstitial In (3+), 2.58 eV for In on N (3+, spin 1/2), 1.99 eV for interstitial N (2+, spin 1/2), 3.19 eV for Ga on N (3+, spin 1/2), 4.52 eV for N on In (3+, spin 1/2), 3.28 eV for interstitial Ga (2+, spin 1/2), 3.87 eV for interstitial In (2+, spin 1/2), 4.14 eV for In on N (2+), 4.29 eV for Ga on N (2+), 4.82 eV for N on Ga (2+), 4.89 eV for N on In (2+), 2.45 eV for interstitial N (+, spin 1), 4.76 eV for interstitial Ga (+), 5.17 eV for Ga on N (+, spin 1/2), 5.63 eV for interstitial In (+), 5.69 eV for N on Ga (+, spin 1/2), 5.79 eV for N on In (+, spin 1/2) and 6.12 eV for In on N (+, spin 1/2). Around the N vacancy (3+), its 2 nearest Ga (at first 1.95 Å away) move about 0.4 Å outwards, and its 2 nearest In (at first 2.17 Å away) move about 0.35 Å outwards.", "n-type limit: −1.45 eV, counted from the conduction-band bottom into the gap, and so inside the band. Only with the Fermi level there would the In vacancy (3−) cost nothing. This is in the same growth.", "In that growth, with the Fermi level at the conduction-band bottom, the formation energies, in the order in which the acceptors would pin it, are 4.35 eV for the In vacancy (3−), 5.32 eV for the Ga vacancy (3−), 4.49 eV for the In vacancy (2−, spin 1/2), 6.86 eV for the N vacancy (3−), 10.20 eV for N on In (4−), 5.15 eV for the N vacancy (2−, spin 1/2), 7.80 eV for N on In (3−, spin 1/2), 5.24 eV for the Ga vacancy (2−, spin 1/2), 8.03 eV for interstitial N (3−), 6.82 eV for interstitial N (2−, spin 1/2), 3.64 eV for the N vacancy (−), 7.45 eV for Ga on N (2−), 7.80 eV for N on In (2−), 8.76 eV for In on N (2−), 4.54 eV for interstitial N (−), 9.12 eV for N on Ga (2−), 6.82 eV for Ga on N (−, spin 1/2), 6.87 eV for N on In (−, spin 1/2), 7.20 eV for N on Ga (−, spin 1/2) and 7.78 eV for In on N (−, spin 1/2). Where a defect costs more at a greater charge, by these energies it never takes that charge with the Fermi level in the gap. Around the In vacancy (3−), its 4 nearest N (at first 2.16 Å away) move by 0.1 to 0.4 Å outwards.", "N on Ga (4+), N on Ga (3+), N on In (4+), Ga on N (6+), Ga on N (5+), In on N (6+) and In on N (5+) are left out, since each doesn't hold that charge here, and takes electrons from the valence band or from distant atoms. N on Ga (4−), N on Ga (3−), N on In (6−), N on In (5−), Ga on N (4−), Ga on N (3−), Ga on In (2−), Ga on In (−), In on N (4−), In on N (3−), In on Ga (2−) and In on Ga (−) are left out, since each doesn't hold that charge here, and gives electrons to the conduction band or to distant atoms. Whether a defect holds a charge was tested only in PBEsol or r²SCAN, so a state that is left out might be held with the Fermi level between r²SCAN's band edge and HSE06's. Both limits lie beyond r²SCAN's own band edges, so such a state could pin the Fermi level sooner. A hole or an electron in a wide orbital that is made of a band's own states is taken to move with that band's edge from r²SCAN to HSE06. The formation energies above include that change, which is 0.46 eV for the N vacancy (3−), 0.23 eV for the N vacancy (2−, spin 1/2) and 0.46 eV for N on Ga (2−). Far inside a band, a charge state that wasn't calculated can form first. So may one that the defect doesn't hold at the band's edge. Such a limit can therefore be too hopeful, by up to about 1 eV."]}, "run_times": {"this_property": ["Our DFT code, r²SCAN single point (12 atoms, 72 k-points): 5 s on 4 vCPUs (Intel Xeon 6975P-C).", "Our DFT code, HSE06 single point (12 atoms, 90 k-points): 46 s on 16 vCPUs (AMD EPYC).", "Our DFT code, r²SCAN single point with band energies (12 atoms, 150 k-points, bands at 4 k-points): 10 s on 4 vCPUs (AMD EPYC 9R45).", "Our DFT code, r²SCAN DFPT Γ-point phonons, permittivity and Born charges with their ground state (12 atoms, 144 k-points, 576-point k-mesh for the density and further k-points of its own for the field's response): 6.2 min on 4 vCPUs (AMD EPYC).", "pydefect, finite-size charge corrections, 179 runs: 1 to 4 s each on 4 vCPUs, summing to 7.4 min.", "Its runs, timed or not, include those on the perfect crystal, and any on an element, but not those behind its hull of competing phases."]}}